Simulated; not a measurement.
{"series": "Guests making the same hops into vacancies of amorphous W₄N, in which only the guest changes", "guest": "B", "host": "amorphous W₄N", "what": "One B atom on a site of W, hopping into a vacancy of that site's element beside it. A real glass needn't diffuse by vacancies, which can close up, above all when it's warm.", "method": "Plane-wave PAW DFT in our DFT code, in neutral cells at the host's own lattice, with a Gaussian smearing of 0.1 eV and no vibrational terms. r²SCAN relaxed the atoms to about 0.025 eV/Å, and ran climbing-image elastic bands to 0.06, at the one k-point (¼, ¼, ¼) and without the program's default test that a top has only one unstable direction. Its energies are single points with a search for lower electronic states, on a shifted 2×2×2 mesh, with a smooth cutoff centred on 510 eV, and are extrapolated to no smearing. PBEsol and RPBE have the same structures, scaled to the host's volume in that functional, with no relaxation or search of their own, so a very low barrier can come out negative. They start from r²SCAN's state, or for a foreign guest from V to Ni afresh, with a moment on it.", "search": "The learned potential PET-MAD-S 1.6 tried 24 random vacancies, each with up to three of its nearest like atoms. 24 stayed open at both ends of a hop with a barrier, and each took its easiest such hop. r²SCAN ran 12 of them for the host's own atom, and these are among those that it confirmed. So they aren't a fair sample of all its sites, and probably favour that atom over a guest. A guest starts from that atom's band. The potential also relaxed three bowed paths for it, and r²SCAN ran the lowest that went another way, if that was about as low. Other neighbours' hops, and the vacancy's way back round the guest, weren't tried.", "definitions": "The substitution energy is that of exchanging a host atom for the guest, with both elements as reservoirs. It and the binding count from any lower state to which the host relaxed once its atom was put back (host_settled_by_eV). A vacancy's formation energy is against its own element too. The binding is positive where the guest makes the vacancy cheaper to form. The barrier is the path's top over its start. The activation over the host's own atom is the guest's barrier, less that atom's on the same hop and less the binding. An element's reference is its crystal, relaxed in each functional: α-rhombohedral B; body-centred cubic W. A rate is (kT/h) exp(−barrier/kT), with that prefactor assumed, for a guest that is already at the start. It ignores the hop back, and so is no rate of diffusion. Neighbours lie within 0.45 Å of the sum of the two covalent radii. Charges and volumes are Bader's, and are null where the program warned of unstable basins at or beside the guest, and for Be, whose charges proved erratic. Moments are Hirshfeld's, and in a host that is otherwise no magnet a small one on the cell alone may be an artefact. atoms_near lists those within 3.6 Å of the guest, by their x, y and z from it in Å. band is at the one k-point, and gives each image's distance of the guest from its start in Å, and its energy in eV. Of the other bands, an unfinished one was usually stopped as too high, so its top is no saddle, and one to no well ends under 0.05 eV below its top. band's_warnings are the program's own codes. estimated_change_at_a_relaxed_volume_eV comes from the pressures and the bulk modulus, and isn't included in any value.", "lab_check": "This sort of host hasn't been checked. In metallic glasses, changes between guests in the main method's mean activation over the host's own atom missed those in measured activation energies of diffusion by 105% of their size.", "known_errors": "Sites differ, and one guest's barriers in one host scatter by a median 60% of their mean. A missed path leaves a barrier too high. Twice as many bowed paths from another seed moved 48 barriers by a mean of 0.000 eV (0.0% of their mean size). Going from the one k-point to the mesh moved 1309 barriers of voids and vacancies by a mean of 0.05 eV (5% of their mean size), and a 3×3×3 mesh then moved 16 voids' barriers by a mean of 0.02 eV (1% of their mean size). VASP's r²SCAN, on the same structures, differed from 23 barriers by a mean of 0.005 eV (0.5% of their mean size). The test of a top's order left 13 voids' barriers unchanged, 12 of them in metallic glasses. Three more, in trial cells of nitrides, gave no comparison, as the repeat found a lower start. No larger cell was tried.", "the_host": {"cells": "3 periodic cells with no surface, chosen from four or five for a low energy and no strong Bragg peak, though so small a cell can be partly ordered or demixed. Learned potentials quenched them from the melt (NEP89, under 1 GPa, at about 200 and 600 K/ps; PET-MAD-S 1.6 at about 1000 K/ps), with springs to keep hot anions from pairing. The learned PET-MAD-S 1.6 annealed each briefly and kept whichever of 550 or more local disturbances, swaps of unlike atoms among them, lowered it, and r²SCAN relaxed it to about zero stress. Such a glass can still settle further, and a deposited film can be more porous, less pure or crystalline.", "atoms_in_a_cell": {"N": 20, "W": 80}, "in_r²SCAN_without_spin": {"density_g_cm3": 17.42, "one_cell's_rough_bulk_modulus_GPa": 300, "states_at_the_Fermi_level_per_eV_and_atom": 0.53, "mean_Bader_charges_e": {"N": -1.56, "W": 0.39}}}, "over_the_hops": {"on_W_sites": {"substitution_energy_eV": {"count": 4, "mean": {"r²SCAN": 0.72, "PBEsol": 0.66, "RPBE": 0.7}, "r²SCAN's_range": [0.45, 1.2], "r²SCAN's_standard_error": 0.17, "methods'_agreement_beyond_0.05_eV": {"on_each_member's_sign": {"agree": 4, "disagree": 0}, "on_each_pair's_order": {"agree": 5, "disagree": 0, "too_close_to_tell": 1}}}, "binding_to_the_vacancy_eV": {"count": 3, "mean": {"r²SCAN": -0.33, "PBEsol": -0.41, "RPBE": -0.32}, "r²SCAN's_range": [-0.47, -0.25], "r²SCAN's_standard_error": 0.07, "methods'_agreement_beyond_0.05_eV": {"on_each_member's_sign": {"agree": 3, "disagree": 0}, "on_each_pair's_order": {"agree": 2, "disagree": 0, "too_close_to_tell": 1}}}, "barrier_eV": {"count": 4, "mean": {"r²SCAN": 0.68, "PBEsol": 0.59, "RPBE": 0.66}, "r²SCAN's_range": [0.11, 1.47], "r²SCAN's_standard_error": 0.34, "methods'_agreement_beyond_0.05_eV": {"on_each_member's_sign": {"agree": 4, "disagree": 0}, "on_each_pair's_order": {"agree": 5, "disagree": 1}}}, "activation_over_the_host's_own_atom_eV": {"count": 3, "mean": {"r²SCAN": -0.09, "PBEsol": 0.03, "RPBE": -0.03}, "r²SCAN's_range": [-1.09, 0.87], "r²SCAN's_standard_error": 0.57, "methods'_agreement_beyond_0.05_eV": {"on_each_member's_sign": {"agree": 2, "disagree": 0, "too_close_to_tell": 1}, "on_each_pair's_order": {"agree": 3, "disagree": 0}}}}}, "hops": [{"hop": 1, "cell": 1, "between_sites_of": "W", "barrier_eV": {"r²SCAN": 0.13, "PBEsol": 0.14, "RPBE": 0.1}, "end_over_start_eV": {"r²SCAN": -0.45, "PBEsol": -0.46, "RPBE": -0.43}, "substitution_energy_eV": {"r²SCAN": 0.75, "PBEsol": 0.67, "RPBE": 0.73}, "binding_to_the_vacancy_eV": {"r²SCAN": -0.27, "PBEsol": -0.28, "RPBE": -0.25}, "activation_over_the_host's_own_atom_eV": {"r²SCAN": -1.09, "PBEsol": -0.95, "RPBE": -1.04}, "barrier_of_the_host's_own_atom_eV": {"r²SCAN": 1.49, "PBEsol": 1.36, "RPBE": 1.4}, "vacancy's_formation_energy_with_no_guest_eV": {"r²SCAN": 2.78, "PBEsol": 2.84, "RPBE": 2.61}, "log10_of_the_hop's_rate_per_s": {"100 °C": {"r²SCAN": 11.1, "PBEsol": 11.1, "RPBE": 11.5, "spread": 0.4}, "400 °C": {"r²SCAN": 12.2, "PBEsol": 12.1, "RPBE": 12.4, "spread": 0.3}}, "in_r²SCAN": {"with_no_vacancy": {"distance_from_the_site_Å": 0.6, "neighbours": {"W": {"count": 8, "shortest_Å": 2.27, "mean_Å": 2.51}}, "charge_e": -0.83, "volume_Å³": 10.6, "moment_μB": 0.0}, "at_the_start": {"neighbours": {"W": {"count": 8, "shortest_Å": 2.28, "mean_Å": 2.52}}, "charge_e": -0.9, "volume_Å³": 11.5, "moment_μB": 0.0, "atoms_near": "W -0.48 0.06 -2.23; W -2.41 -0.07 -0.18; W -1.06 -1.17 1.87; W -0.47 -2.32 -0.74; W -0.81 2.37 -0.27; W 1.59 1.65 -1.07; W 2.04 -1.28 -1.01; W 2.63 0.35 1.10; W 0.83 0.42 3.27; W 1.25 2.80 1.63; N -2.59 0.03 -2.35"}, "at_the_top": {"neighbours": {"W": {"count": 5, "shortest_Å": 2.29, "mean_Å": 2.36}}, "charge_e": -0.65, "volume_Å³": 11.3, "moment_μB": 0.0, "atoms_near": "W -0.43 1.74 -1.43; W 0.98 -0.42 2.12; W -0.81 -2.04 0.90; W 1.43 1.79 0.62; W -1.97 -0.81 -1.13; W 1.98 0.85 -2.11; W 3.01 -0.48 0.03; W -0.04 -0.72 -3.05; N 1.90 1.39 2.58; W -3.16 1.62 -0.33; W -0.90 3.37 0.88"}, "moving_most_across_the_top": "W, 5.5 Å from the guest", "at_the_end": {"neighbours": {"W": {"count": 10, "shortest_Å": 2.48, "mean_Å": 2.62}}, "charge_e": -0.93, "volume_Å³": 11.4, "moment_μB": 0.0}, "jump_Å": 3.06, "neighbours_left_behind": 6, "other_atoms_that_moved_over_1_Å": [], "band": [[0.0, 0.0], [0.9, 0.06], [1.3, 0.11], [1.5, -0.18], [2.4, -0.23], [3.1, -0.47], [3.1, -0.5]], "other_bands'_tops_eV": ["0.24 (unfinished)"], "moved_with_spin": false, "rise_in_the_cell's_pressure_from_start_to_top_GPa": -0.08, "estimated_change_at_a_relaxed_volume_eV": {"barrier": -0.01}}}, {"hop": 2, "cell": 1, "between_sites_of": "W", "no_binding": "Beside the vacancy the guest led to an arrangement that is lower for the host's own atom too, and that gain would count as binding.", "doubts": ["At the start, the guest lies over 1 Å from its place in the hop of the host's own atom.", "Some of these results are doubtful; see the notes after them."], "barrier_eV": {"r²SCAN": 1.47, "PBEsol": 1.35, "RPBE": 1.38}, "end_over_start_eV": {"r²SCAN": -0.59, "PBEsol": -0.59, "RPBE": -0.59}, "substitution_energy_eV": {"r²SCAN": 1.2, "PBEsol": 1.17, "RPBE": 1.11}, "barrier_of_the_host's_own_atom_eV": {"r²SCAN": 0.72, "PBEsol": 0.54, "RPBE": 0.64}, "vacancy's_formation_energy_with_no_guest_eV": {"r²SCAN": 2.78, "PBEsol": 2.98, "RPBE": 2.64}, "log10_of_the_hop's_rate_per_s": {"100 °C": {"r²SCAN": -7.0, "PBEsol": -5.3, "RPBE": -5.7, "spread": 1.7}, "400 °C": {"r²SCAN": 2.1, "PBEsol": 3.1, "RPBE": 2.8, "spread": 1.0}}, "in_r²SCAN": {"with_no_vacancy": {"distance_from_the_site_Å": 0.9, "neighbours": {"N": {"count": 1, "shortest_Å": 1.47, "mean_Å": 1.47}, "W": {"count": 7, "shortest_Å": 2.24, "mean_Å": 2.56}}, "charge_e": 0.19, "volume_Å³": 8.1, "moment_μB": 0.0}, "at_the_start": {"neighbours": {"W": {"count": 6, "shortest_Å": 2.22, "mean_Å": 2.3}}, "charge_e": -0.88, "volume_Å³": 10.7, "moment_μB": 0.0, "atoms_near": "W 0.11 -0.31 2.19; W 0.28 1.60 -1.52; W -1.77 1.23 0.64; W 1.42 1.57 0.90; W -0.88 -2.17 -0.01; W -1.43 -0.41 -1.93; N 1.93 0.54 -1.94; N -2.69 -0.88 -0.21; N 1.07 -2.64 -0.68; N -2.00 -0.10 2.27; W 1.21 -2.83 1.45; W 0.97 -0.52 -3.42"}, "at_the_top": {"neighbours": {"W": {"count": 5, "shortest_Å": 2.11, "mean_Å": 2.42}}, "charge_e": -0.53, "volume_Å³": 12.1, "moment_μB": 0.0, "atoms_near": "W -1.46 1.04 1.11; W 1.93 0.45 -0.89; N -1.04 -0.95 -1.83; W 1.47 0.87 1.64; W 0.81 -1.59 -1.92; W -2.60 0.02 -1.11; N 0.63 1.53 -2.46; W -0.57 2.59 -1.34; W 2.31 -2.14 0.49; N -1.44 3.06 0.46; W -0.37 0.21 3.50; W -0.99 0.52 -3.37; N 1.32 2.92 1.57"}, "moving_most_across_the_top": "the guest", "at_the_end": {"neighbours": {"W": {"count": 7, "shortest_Å": 2.22, "mean_Å": 2.37}}, "charge_e": -1.13, "volume_Å³": 11.3, "moment_μB": 0.0}, "jump_Å": 3.91, "neighbours_left_behind": 5, "other_atoms_that_moved_over_1_Å": [], "band": [[0.0, 0.0], [0.3, 0.84], [0.5, 0.61], [1.2, 0.94], [2.3, 1.23], [2.6, 0.91], [2.8, 1.0], [3.2, 1.5], [3.5, 0.74], [3.8, -0.16], [3.9, -0.55]], "other_bands'_tops_eV": ["1.87"], "moved_with_spin": false, "rise_in_the_cell's_pressure_from_start_to_top_GPa": 0.14, "estimated_change_at_a_relaxed_volume_eV": {"barrier": 0.0}}, "notes_on_the_results": {"doubts": ["At the end, the guest lies over 1 Å from its place in the hop of the host's own atom."]}}, {"hop": 3, "cell": 2, "between_sites_of": "W", "barrier_eV": {"r²SCAN": 1.0, "PBEsol": 0.83, "RPBE": 0.99}, "end_over_start_eV": {"r²SCAN": 0.3, "PBEsol": 0.3, "RPBE": 0.35}, "substitution_energy_eV": {"r²SCAN": 0.48, "PBEsol": 0.48, "RPBE": 0.49}, "binding_to_the_vacancy_eV": {"r²SCAN": -0.25, "PBEsol": -0.32, "RPBE": -0.28}, "activation_over_the_host's_own_atom_eV": {"r²SCAN": 0.87, "PBEsol": 0.85, "RPBE": 0.9}, "barrier_of_the_host's_own_atom_eV": {"r²SCAN": 0.39, "PBEsol": 0.3, "RPBE": 0.37}, "vacancy's_formation_energy_with_no_guest_eV": {"r²SCAN": 1.91, "PBEsol": 2.06, "RPBE": 1.84}, "log10_of_the_hop's_rate_per_s": {"100 °C": {"r²SCAN": -0.7, "PBEsol": 1.7, "RPBE": -0.5, "spread": 2.4}, "400 °C": {"r²SCAN": 5.6, "PBEsol": 7.0, "RPBE": 5.7, "spread": 1.4}}, "in_r²SCAN": {"with_no_vacancy": {"distance_from_the_site_Å": 0.9, "neighbours": {"W": {"count": 7, "shortest_Å": 2.26, "mean_Å": 2.35}}, "charge_e": -0.99, "volume_Å³": 9.9, "moment_μB": 0.0}, "at_the_start": {"neighbours": {"W": {"count": 6, "shortest_Å": 2.25, "mean_Å": 2.33}}, "charge_e": -0.94, "volume_Å³": 11.5, "moment_μB": 0.0, "atoms_near": "W 0.55 2.06 0.71; W -0.93 -1.27 -1.66; W 0.75 1.24 -1.83; W 2.33 -0.13 0.18; W 0.10 -0.45 2.29; W 0.54 -2.34 0.44; N 1.93 -1.83 -0.97; W -2.24 -2.03 0.76; W -1.70 2.80 -1.19; N 2.62 2.10 0.98"}, "at_the_top": {"neighbours": {"W": {"count": 7, "shortest_Å": 2.44, "mean_Å": 2.63}}, "charge_e": -0.76, "volume_Å³": 12.5, "moment_μB": 0.0, "atoms_near": "W -0.09 1.52 -1.90; W 2.19 1.05 -0.19; W 1.63 -1.39 1.38; W 0.01 2.62 0.45; W -0.48 -2.70 0.17; W -1.66 -1.37 -1.76; W -1.32 0.67 2.39; W -2.38 1.68 0.11; W 1.48 1.34 2.42; N -3.06 -0.05 -0.85; W -2.90 -1.08 0.92; W 1.01 -2.06 -2.32"}, "moving_most_across_the_top": "the guest", "at_the_end": {"neighbours": {"W": {"count": 7, "shortest_Å": 2.27, "mean_Å": 2.44}}, "charge_e": -0.97, "volume_Å³": 12.1, "moment_μB": 0.0}, "jump_Å": 2.52, "neighbours_left_behind": 4, "other_atoms_that_moved_over_1_Å": [], "band": [[0.0, 0.0], [0.4, 0.28], [0.8, 0.2], [1.3, 0.23], [1.1, 0.53], [1.2, 0.85], [1.5, 0.79], [1.6, 0.81], [2.1, 0.96], [2.5, 0.37], [2.5, 0.28]], "other_bands'_tops_eV": ["0.96"], "moved_with_spin": false, "rise_in_the_cell's_pressure_from_start_to_top_GPa": -1.3, "estimated_change_at_a_relaxed_volume_eV": {"barrier": -0.13}}}, {"hop": 4, "cell": 3, "between_sites_of": "W", "doubts": ["Some of these results are doubtful; see the notes after them."], "barrier_eV": {"r²SCAN": 0.11, "PBEsol": 0.05, "RPBE": 0.17}, "end_over_start_eV": {"r²SCAN": -0.13, "PBEsol": -0.15, "RPBE": -0.18}, "substitution_energy_eV": {"r²SCAN": 0.45, "PBEsol": 0.34, "RPBE": 0.46}, "binding_to_the_vacancy_eV": {"r²SCAN": -0.47, "PBEsol": -0.64, "RPBE": -0.44}, "activation_over_the_host's_own_atom_eV": {"r²SCAN": -0.04, "PBEsol": 0.2, "RPBE": 0.05}, "barrier_of_the_host's_own_atom_eV": {"r²SCAN": 0.61, "PBEsol": 0.49, "RPBE": 0.56}, "vacancy's_formation_energy_with_no_guest_eV": {"r²SCAN": 2.11, "PBEsol": 2.2, "RPBE": 1.99}, "log10_of_the_hop's_rate_per_s": {"100 °C": {"r²SCAN": 11.4, "PBEsol": 12.2, "RPBE": 10.6, "spread": 1.6}, "400 °C": {"r²SCAN": 12.3, "PBEsol": 12.7, "RPBE": 11.9, "spread": 0.8}}, "in_r²SCAN": {"with_no_vacancy": {"distance_from_the_site_Å": 1.0, "neighbours": {"W": {"count": 6, "shortest_Å": 2.26, "mean_Å": 2.4}}, "charge_e": -0.97, "volume_Å³": 12.2, "moment_μB": 0.0}, "at_the_start": {"neighbours": {"W": {"count": 5, "shortest_Å": 2.29, "mean_Å": 2.52}}, "charge_e": -0.83, "volume_Å³": 14.7, "moment_μB": 0.0, "atoms_near": "W 1.36 1.37 -1.23; W 0.59 1.56 1.59; W -1.79 -0.42 1.66; W 0.12 -0.81 -2.57; N 1.90 -1.77 0.82; W 2.69 0.10 0.83; W 0.12 -2.83 0.98; W 2.47 -1.47 -1.34; W -2.03 2.38 1.03; N 0.16 3.00 -1.38"}, "at_the_top": {"neighbours": {"W": {"count": 5, "shortest_Å": 2.3, "mean_Å": 2.55}}, "charge_e": -0.72, "volume_Å³": 14.6, "moment_μB": 0.0, "atoms_near": "W -1.51 0.24 1.73; W 1.85 -0.89 -1.05; W 0.42 -2.22 1.05; N 2.24 -1.08 1.04; W 1.72 1.86 -1.10; W 0.99 2.22 1.56; W 0.28 -0.22 -2.99; W -2.74 -1.59 0.09; W 3.08 0.73 0.87; W -1.87 -1.53 -2.47"}, "moving_most_across_the_top": "the guest", "at_the_end": {"neighbours": {"W": {"count": 7, "shortest_Å": 2.27, "mean_Å": 2.45}}, "charge_e": -0.94, "volume_Å³": 13.1, "moment_μB": 0.0}, "jump_Å": 2.66, "neighbours_left_behind": 4, "other_atoms_that_moved_over_1_Å": [], "band": [[0.0, 0.0], [0.3, 0.05], [0.7, 0.18], [1.8, -0.79], [2.0, -0.86], [2.0, 0.02], [2.1, 0.16], [2.7, -0.13], [2.7, -0.25]], "band's_warnings": ["neb_end_point"], "other_bands'_tops_eV": ["0.18"], "moved_with_spin": false, "rise_in_the_cell's_pressure_from_start_to_top_GPa": -0.44, "estimated_change_at_a_relaxed_volume_eV": {"barrier": -0.04}}, "notes_on_the_results": {"doubts": ["Between its ends the band dips 0.6 eV below both, so the barrier isn't that of leaving the lowest state on the way."]}}], "run_times": ["r²SCAN relaxations and elastic bands in our DFT code, for a hop into a vacancy, 3 runs (99 atoms): 30 to 52 s each on one H200.", "searches for lower electronic states, and single points in r²SCAN, PBEsol and RPBE, in our DFT code, 7 runs (99 to 100 atoms): 28 to 94 s each on one H200.", "a search for paths on the learned potential PET-MAD-S 1.6, 4 runs (99 atoms): 702 to 743 s each on 4 vCPUs (AMD EPYC).", "r²SCAN relaxations and elastic bands in our DFT code, for a hop into a vacancy, 5 runs (99 atoms): 34 to 91 s each on one H100.", "searches for lower electronic states, and single points in r²SCAN, PBEsol and RPBE, in our DFT code, 8 runs (99 to 100 atoms): 31 to 99 s each on one H100.", "r²SCAN relaxations in our DFT code, of a guest on the host's site, 4 runs (100 atoms): 263 to 895 s each on 8 vCPUs (Intel Xeon).", "r²SCAN relaxation of an element's crystal in our DFT code, 2 runs (1 to 12 atoms): 8 to 9 s each on 8 vCPUs (AMD EPYC).", "PBEsol relaxation of an element's crystal in our DFT code, 2 runs (1 to 12 atoms): 7 s each on 8 vCPUs (AMD EPYC).", "RPBE relaxation of an element's crystal in our DFT code, 2 runs (1 to 12 atoms): 7 to 8 s each on 8 vCPUs (AMD EPYC)."]}